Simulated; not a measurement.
{"formula": "CaTe2", "space_group": "I4/mcm", "property": "orbital make-up of the electronic states", "method": {"name": "r²SCAN+rVV10, with Löwdin's projections of the states", "program": "our DFT code", "known_error": "In our tests on 61 crystals, our DFT code and VASP agreed within 0.05 eV on a centre and 1 point on a share nine times in ten, but another choice of orbitals often changes a share by 10 to 60% of itself, and typically moves a centre by 0.1 eV, or by 0.3 for an early metal's d and 0.7 for a metal's p."}, "notes": ["Our DFT code projects the states on free atoms' orbitals, made orthogonal by Löwdin's method, and our own script averages over energy, so counts and shares are approximate.", "A shell's centre is the mean energy of the middle 80% of its filled states, over all its element's atoms, and its marks are the means around their 10% and 90% points. Its count includes its share of the bonds, so a formally empty shell has one too.", "Energies are from the valence-band top, and states are counted down to −17 eV. A shell may have gaps between its marks, so its centre is a mean and needn't be a level. Weight in a distant band can pull a mark far out, and the centre too.", "The shares of the highest filled and the lowest empty state are means over any states that are degenerate with them. Those within 0.3 eV can differ, since a flatter band nearby can outweigh that state.", "The rest of the states lies in shells that aren't named, such as most elements' outer s, or in no orbital, as between the atoms. Most metals' empty p shells aren't projected on, so their neighbours' counts and shares take in part of that weight.", "The empty d shell of Ca is projected on for the shares, and not for the counts.", "The d shell of Ca is wide enough to take in part of the neighbours' states, so its weight in the filled states can be too high.", "These states are calculated without spin–orbit coupling, which would split Te 5p."], "caution": "The crystal's structure or ground state is in some doubt; see the notes after the results.", "structure": {"cell": {"a": 6.855, "c": 7.898}, "sites": [["Ca", "4a", 0, 0, 0.25], ["Te", "8h", 0.1438, 0.6438, 0]], "relaxed_in": "r²SCAN+rVV10", "starting_structure": "a calculated one from the Alexandria database"}, "values": {"filled_shells": {"Te 5s": {"electrons_per_atom": 1.9, "centre_eV": -11.67, "lower_mark_eV": -13.1, "upper_mark_eV": -9.3}, "Te 5p": {"electrons_per_atom": 4.7, "centre_eV": -3.22, "lower_mark_eV": -5.4, "upper_mark_eV": -1.6}}, "shares_within_0.3_eV_of_the_valence_band_top_percent": {"Te 5p": 89, "Ca 3d": 9, "the rest": 1}, "shares_within_0.3_eV_of_the_conduction_band_bottom_percent": {"Te 5p": 69, "Ca 3d": 16, "Te 5s": 9, "the rest": 7}, "shares_of_the_highest_filled_state_percent": {"Te 5p": 92, "Ca 3d": 7, "the rest": 1}, "shares_of_the_lowest_empty_state_percent": {"Te 5p": 62, "Ca 3d": 18, "Te 5s": 13, "the rest": 7}}, "ground_state": {"method": "r²SCAN+rVV10", "program": "our DFT code", "energy_above_hull_meV_per_atom": 46, "magnetic_order": "none"}, "notes_on_the_results": {"notes": ["The remaining notes are on the crystal's structure and ground state.", "Learned potentials relaxed some other structures of this formula and put them higher, and DFT didn't calculate them, so one may still be lower.", "In r²SCAN+rVV10, a gap as narrow as this crystal's is often half the real one, or less."]}, "run_times": {"this_property": ["Our DFT code, r²SCAN+rVV10 single point with density of states, 2 runs (6 atoms, 6×6×6 k-mesh, 12×12×12 k-mesh for the density of states): 15 to 18 s each on 16 vCPUs (AMD EPYC).", "Of these, the runs added for the analysis of the shells (methods run: r²SCAN+rVV10) used 4.8 vCPU-minutes.", "Of these, the runs added for the analysis of the band edges (methods run: r²SCAN+rVV10) used 4.0 vCPU-minutes.", "A calculation may also rest on runs that weren't added for it."]}}